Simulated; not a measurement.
{"formula": "Cs2Ag2UTe4", "space_group": "C2/m", "property": "effective masses", "method": {"name": "r²SCAN+rVV10 without spin–orbit coupling or phonons, as the bare bands' conductivity masses, averaged over each edge's carriers at 300 K", "program": "The DFT code and BoltzTraP2 26.3.1"}, "notes": ["A carrier's mass is the harmonic mean over directions.", "The distance to the next band is the least at one k-point, among the states within 0.1 eV of the edge.", "The masses are averaged over magnetic domains.", "A density-of-states mass is that of one band with both spins which would hold as many carriers.", "The moments are held in their order, which a real crystal may have lost at 300 K. Another order, even of nearly the same energy, can halve or double a heavy mass.", "In reality an actinide's 5f bands are much changed by spin–orbit coupling and by correlation, which are left out, so the figures for any edge that is made of them are only a rough guide.", "Coordinates of k are in the reciprocal axes of the conventional cell.", "The remaining notes are on the crystal's structure and ground state.", "A partly filled 5f shell has several states in r²SCAN, and a calculation can end in one that is up to 0.1 eV per atom above the lowest, with another gap and another ranking of the magnetic orders.", "The ground state's moments on uranium are the spins alone, without the orbital moments that spin–orbit coupling brings. The real moments on uranium, and their order, may be quite different, or they may vanish.", "With spin–orbit coupling a gap in r²SCAN+rVV10 is usually too narrow, so it needn't be nearer the real one than the gap without.", "r²SCAN+rVV10 can choose the wrong magnetic order, or give one to a crystal that really has none."], "caution": "Some of these results are doubtful; see the notes after them.", "values": {"electron_mass_mₑ": 3.5, "electron_masses_by_direction_mₑ": {"along b": 2.4, "at 10° from [10−1]": 2.9, "at 21° from [101]": 12}, "electron_density_of_states_mass_mₑ": 2.9, "effective_density_of_conduction_states_at_300_K_per_cm3": 1.3e+20, "conduction_bottom_at": "zone-boundary point k = (0.5, 0.5, −0.5)", "distance_to_the_next_conduction_band_of_its_spin_eV": 0.13, "distance_to_the_conduction_bottom_of_the_other_spin_eV": 1.12, "hole_mass_mₑ": 0.82, "hole_masses_by_direction_mₑ": {"along b": 0.34, "at 8° from a": 1.6, "at 8° from the normal to the ab plane": 8.9}, "hole_density_of_states_mass_mₑ": 0.88, "effective_density_of_valence_states_at_300_K_per_cm3": 2.1e+19, "valence_top_at": "Γ", "distance_to_the_next_valence_band_of_its_spin_eV": 0.33, "distance_to_the_valence_top_of_the_other_spin_eV": 0.18}, "structure": {"cell": {"a": 16.6, "b": 4.553, "c": 10.477, "beta": 127.65}, "sites": [["Cs", "4i", 0.3675, 0, 0.4393], ["Ag", "4i", 0.307, 0, 0.9931], ["U", "2a", 0, 0, 0], ["Te", "4i", 0.0857, 0, 0.8069], ["Te", "4i", 0.3561, 0, 0.7786]], "relaxed_in": "r²SCAN+rVV10", "starting_structure": "a calculated one, made by putting other elements into a structure from the Materials Project or the Crystallography Open Database and relaxing it with the learned potential PET-OMat"}, "ground_state": {"method": "r²SCAN+rVV10", "program": "dft", "energy_above_hull_meV_per_atom": 8, "magnetic_order": "ferromagnetic", "kind_of_order_is_decided_in_this_method": false}, "notes_on_the_results": {"notes": ["Spin–orbit coupling, which is left out, takes much of r²SCAN+rVV10's gap, so the real masses may be far from these, and even several times lighter.", "The gap of these bands, 0.31 eV, is well under HSE06's, 1.17, so their edges may be other states than the real ones, or have other shapes.", "The remaining notes are on the crystal's structure and ground state.", "The crystal lies 8 meV per atom above another structure of this formula, one from Alexandria in space group C2/m too but with its atoms arranged differently.", "The magnetic order is undecided, since an order that lay near or below parallel spins in rougher runs has no final run on this structure.", "In r²SCAN+rVV10, a gap as narrow as this crystal's is often half the real one, or less."], "on_the_method": {"known_error": "We have no test on magnets or on bands as narrow as its electrons', whose masses depend strongly on the functional, and whose real carriers often hop as small polarons."}}, "run_times": {"this_property": ["r²SCAN+rVV10 single point with band energies, 5 runs (9 atoms, 140 k-points, spin-polarised): from 83 s (bands at 262 k-points) to 2.0 min (bands at 320 k-points) on 16 vCPUs (Intel Xeon), summing to 8.7 min.", "BoltzTraP2, band interpolation and Boltzmann transport (9 atoms, 6 bands, 621 irreducible k-points): 7 s on 4 vCPUs (Intel Xeon).", "Together these used 2.3 vCPU-hours."]}}